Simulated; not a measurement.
{"series": "added F, on bare Si(100), with buckled dimers (p(2×2))", "what_changes": "the coverage", "about": "These values are gathered from the members' own records, and the series may have further members that aren't given here. A pair of members is compared in the methods that have both. The methods disagree on it if two put it in opposite orders, each by more than any stated margin, and it's otherwise too close to tell if one is within that margin. Signs are counted likewise. A percentage is null where the mean size is within the margin. Agreement between methods doesn't show that they're right.", "quantities": [{"quantity": "the mean energy of 1/2 F₂(g) → F(surface), in eV", "methods_and_checks": ["r²SCAN+rVV10, on the lowest structures that a search on learned potentials and DFT's relaxations found. A mean or a change counts from the starting surface. RPBE, rev-vdW-DF2 and HSE06 are single points on the r²SCAN+rVV10 structures and lattice, and of those only rev-vdW-DF2 has dispersion. The cell keeps the untreated lattice, so a modified layer can be strained. Energies have no zero-point, thermal or spin–orbit terms, and none is a barrier. Against measurements, r²SCAN+rVV10 overbound atoms on metals by a mean 12% of their bonds (28% for halogens), where RPBE erred by 5%, and its shifts of levels were off by 38%. Both missed our marks. No binding energy was checked on a semiconductor."], "members": [{"member": "1.7 per nm², or 1/4 for each (1×1) cell of the unreconstructed face", "note": "The added atoms lie on the surface, and break none of its back bonds.", "r²SCAN+rVV10": -4.86, "RPBE": -4.37, "rev-vdW-DF2": -4.59, "HSE06": -4.77}, {"member": "3.4 per nm², or 1/2 for each (1×1) cell of the unreconstructed face", "note": "The added atoms lie on the surface, and break none of its back bonds.", "r²SCAN+rVV10": -4.87, "RPBE": -4.38, "rev-vdW-DF2": -4.59, "HSE06": -4.78}, {"member": "5.1 per nm², or 3/4 for each (1×1) cell of the unreconstructed face", "note": "The added atoms lie on the surface, and break none of its back bonds.", "r²SCAN+rVV10": -4.87, "RPBE": -4.38, "rev-vdW-DF2": -4.59, "HSE06": -4.78}, {"member": "6.8 per nm², or 1 for each (1×1) cell of the unreconstructed face", "note": "The added atoms lie on the surface, and break none of its back bonds.", "r²SCAN+rVV10": -4.87, "RPBE": -4.38, "rev-vdW-DF2": -4.59, "HSE06": -4.78}, {"member": "8.5 per nm², or 5/4 for each (1×1) cell of the unreconstructed face", "note": "Back bonds broken in the cell: 1. Added atoms that lie beneath a neighbour: 0. Atoms other than H, N, O, S and halogens that lie over 1.2 Å from the starting places that they best match: 1 Si (up to 1.3 Å).", "r²SCAN+rVV10": -4.75, "RPBE": -4.23, "rev-vdW-DF2": -4.48, "HSE06": -4.63}, {"member": "10.2 per nm², or 3/2 for each (1×1) cell of the unreconstructed face", "note": "Back bonds broken in the cell: 2. Added atoms that lie beneath a neighbour: 0. Atoms other than H, N, O, S and halogens that lie over 1.2 Å from the starting places that they best match: 2 Si (up to 1.3 Å).", "r²SCAN+rVV10": -4.68, "RPBE": -4.13, "rev-vdW-DF2": -4.4, "HSE06": -4.54}, {"member": "13.5 per nm², or 2 for each (1×1) cell of the unreconstructed face", "note": "Back bonds broken in the cell: 7. Added atoms that lie beneath a neighbour: 0. Atoms other than H, N, O, S and halogens that lie over 1.2 Å from the starting places that they best match: 3 Si (up to 5.0 Å; 1 lifted by over 1.5 Å, and at most 3.1). New bonds among the surface's own atoms: 3 Si–Si.", "r²SCAN+rVV10": -4.55, "RPBE": -4.05, "rev-vdW-DF2": -4.28, "HSE06": -4.42}, {"member": "16.9 per nm², or 5/2 for each (1×1) cell of the unreconstructed face", "note": "Back bonds broken in the cell: 8. Added atoms that lie beneath a neighbour: 2. Atoms other than H, N, O, S and halogens that lie over 1.2 Å from the starting places that they best match: 6 Si (up to 2.3 Å; 2 lifted by over 1.5 Å, and at most 1.5). New bonds among the surface's own atoms: 2 Si–Si.", "r²SCAN+rVV10": -4.52, "RPBE": -3.93, "rev-vdW-DF2": -4.24, "HSE06": -4.34}], "agreement": {"margin": 0.03, "all methods": {"on_each_member's_sign": {"agree": 8, "disagree": 0}, "on_each_pair's_order": {"agree": 21, "disagree": 0, "too_close_to_tell": 7}}, "RPBE against r²SCAN+rVV10": {"on_each_member's_sign": {"agree": 8, "disagree": 0}, "on_each_pair's_order": {"agree": 21, "disagree": 0, "too_close_to_tell": 7}, "mean_difference": 0.515, "mean_absolute_difference_as_percent_of_the_mean_size": 10.9, "mean_absolute_difference_in_changes_between_members_as_percent_of_their_mean_size": 23.3}, "rev-vdW-DF2 against r²SCAN+rVV10": {"on_each_member's_sign": {"agree": 8, "disagree": 0}, "on_each_pair's_order": {"agree": 21, "disagree": 0, "too_close_to_tell": 7}, "mean_difference": 0.276, "mean_absolute_difference_as_percent_of_the_mean_size": 5.8, "mean_absolute_difference_in_changes_between_members_as_percent_of_their_mean_size": 3.2}, "HSE06 against r²SCAN+rVV10": {"on_each_member's_sign": {"agree": 8, "disagree": 0}, "on_each_pair's_order": {"agree": 21, "disagree": 0, "too_close_to_tell": 7}, "mean_difference": 0.116, "mean_absolute_difference_as_percent_of_the_mean_size": 2.4, "mean_absolute_difference_in_changes_between_members_as_percent_of_their_mean_size": 21.8}}}, {"quantity": "the rise of the vacuum level over the slab's inside, in eV", "methods_and_checks": [{"for": ["1.7 per nm², or 1/4 for each (1×1) cell of the unreconstructed face", "3.4 per nm², or 1/2 for each (1×1) cell of the unreconstructed face", "5.1 per nm², or 3/4 for each (1×1) cell of the unreconstructed face", "6.8 per nm², or 1 for each (1×1) cell of the unreconstructed face"], "about": "r²SCAN+rVV10, on the lowest structures that a search on learned potentials and DFT's relaxations found. A mean or a change counts from the starting surface. RPBE, rev-vdW-DF2 and HSE06 are single points on the r²SCAN+rVV10 structures and lattice, and of those only rev-vdW-DF2 has dispersion. The cell keeps the untreated lattice, so a modified layer can be strained. Energies have no zero-point, thermal or spin–orbit terms, and none is a barrier. Against measurements, r²SCAN+rVV10 overbound atoms on metals by a mean 12% of their bonds (28% for halogens), where RPBE erred by 5%, and its shifts of levels were off by 38%. Both missed our marks. No binding energy was checked on a semiconductor."}, {"for": ["8.5 per nm², or 5/4 for each (1×1) cell of the unreconstructed face", "10.2 per nm², or 3/2 for each (1×1) cell of the unreconstructed face", "13.5 per nm², or 2 for each (1×1) cell of the unreconstructed face", "16.9 per nm², or 5/2 for each (1×1) cell of the unreconstructed face"], "about": "r²SCAN+rVV10, on the lowest structures that a search on learned potentials and DFT's relaxations found. A mean or a change counts from the starting surface. RPBE, rev-vdW-DF2 and HSE06 are single points on the r²SCAN+rVV10 structures and lattice, and of those only rev-vdW-DF2 has dispersion. The cell keeps the untreated lattice, so a modified layer can be strained. Energies have no zero-point, thermal or spin–orbit terms, and none is a barrier. Against measurements, r²SCAN+rVV10 overbound atoms on metals by a mean 12% of their bonds (28% for halogens), where RPBE erred by 5%, and its shifts of levels were off by 38%. Both missed our marks. No binding energy was checked on a semiconductor. A rebuilt layer's shift of levels depends on the structure that its search ended in, which all the methods share. In 76 such layers a second search moved it by a mean 22% (0.24 eV) in r²SCAN+rVV10, and by up to 2 eV, with a change of sign. It moved 78 plain overlayers' shifts by a mean 4%, and seven of those by 0.05 to 0.5 eV."}], "members": [{"member": "1.7 per nm², or 1/4 for each (1×1) cell of the unreconstructed face", "r²SCAN+rVV10": 0.3, "RPBE": 0.3, "rev-vdW-DF2": 0.31, "HSE06": 0.33}, {"member": "3.4 per nm², or 1/2 for each (1×1) cell of the unreconstructed face", "r²SCAN+rVV10": 0.59, "RPBE": 0.59, "rev-vdW-DF2": 0.62, "HSE06": 0.66}, {"member": "5.1 per nm², or 3/4 for each (1×1) cell of the unreconstructed face", "r²SCAN+rVV10": 0.9, "RPBE": 0.89, "rev-vdW-DF2": 0.93, "HSE06": 1.0}, {"member": "6.8 per nm², or 1 for each (1×1) cell of the unreconstructed face", "r²SCAN+rVV10": 1.19, "RPBE": 1.18, "rev-vdW-DF2": 1.24, "HSE06": 1.34}, {"member": "8.5 per nm², or 5/4 for each (1×1) cell of the unreconstructed face", "r²SCAN+rVV10": 1.2, "RPBE": 1.19, "rev-vdW-DF2": 1.25, "HSE06": 1.36}, {"member": "10.2 per nm², or 3/2 for each (1×1) cell of the unreconstructed face", "r²SCAN+rVV10": 1.25, "RPBE": 1.23, "rev-vdW-DF2": 1.29, "HSE06": 1.41}, {"member": "13.5 per nm², or 2 for each (1×1) cell of the unreconstructed face", "r²SCAN+rVV10": 1.07, "RPBE": 1.06, "rev-vdW-DF2": 1.13, "HSE06": 1.22}, {"member": "16.9 per nm², or 5/2 for each (1×1) cell of the unreconstructed face", "r²SCAN+rVV10": 1.23, "RPBE": 1.21, "rev-vdW-DF2": 1.29, "HSE06": 1.4}], "agreement": {"margin": 0.03, "all methods": {"on_each_member's_sign": {"agree": 8, "disagree": 0}, "on_each_pair's_order": {"agree": 24, "disagree": 0, "too_close_to_tell": 4}}, "RPBE against r²SCAN+rVV10": {"on_each_member's_sign": {"agree": 8, "disagree": 0}, "on_each_pair's_order": {"agree": 24, "disagree": 0, "too_close_to_tell": 4}, "mean_difference": -0.01, "mean_absolute_difference_as_percent_of_the_mean_size": 1.0, "mean_absolute_difference_in_changes_between_members_as_percent_of_their_mean_size": 2.2}, "rev-vdW-DF2 against r²SCAN+rVV10": {"on_each_member's_sign": {"agree": 8, "disagree": 0}, "on_each_pair's_order": {"agree": 25, "disagree": 0, "too_close_to_tell": 3}, "mean_difference": 0.0413, "mean_absolute_difference_as_percent_of_the_mean_size": 4.3, "mean_absolute_difference_in_changes_between_members_as_percent_of_their_mean_size": 5.2}, "HSE06 against r²SCAN+rVV10": {"on_each_member's_sign": {"agree": 8, "disagree": 0}, "on_each_pair's_order": {"agree": 25, "disagree": 0, "too_close_to_tell": 3}, "mean_difference": 0.124, "mean_absolute_difference_as_percent_of_the_mean_size": 12.8, "mean_absolute_difference_in_changes_between_members_as_percent_of_their_mean_size": 14.8}}}, {"quantity": "the energy to take off SiF(g), in eV", "methods_and_checks": ["r²SCAN+rVV10. Each value is one local removal from the lowest structure that a search found, with ligands from within 5 Å. What stays behind was only relaxed, so a value is an upper bound, and can jump by several eV between members with the atom that was within reach and how well its hole heals. All the methods share those structures, so their agreement doesn't make such a jump a trend in etching. None has been checked against a measurement. RPBE, rev-vdW-DF2 and HSE06 are single points on the r²SCAN+rVV10 structures and lattice, and of those only rev-vdW-DF2 has dispersion. The cell keeps the untreated lattice, so a modified layer can be strained. Energies have no zero-point, thermal or spin–orbit terms, and none is a barrier."], "members": [{"member": "1.7 per nm², or 1/4 for each (1×1) cell of the unreconstructed face", "note": "Bonds cut: 3 Si–Si and 1 Si–F. It had none of its 1 ligand, and took 1 from other atoms.", "r²SCAN+rVV10": 5.73, "RPBE": 4.92, "rev-vdW-DF2": 5.25, "HSE06": 5.69}, {"member": "3.4 per nm², or 1/2 for each (1×1) cell of the unreconstructed face", "note": "Bonds cut: 3 Si–Si and 1 Si–F. It had none of its 1 ligand, and took 1 from other atoms.", "r²SCAN+rVV10": 5.82, "RPBE": 4.96, "rev-vdW-DF2": 5.3, "HSE06": 5.71}, {"member": "5.1 per nm², or 3/4 for each (1×1) cell of the unreconstructed face", "note": "Bonds cut: 3 Si–Si and 1 Si–F. It had none of its 1 ligand, and took 1 from other atoms.", "r²SCAN+rVV10": 5.9, "RPBE": 4.95, "rev-vdW-DF2": 5.33, "HSE06": 5.74}, {"member": "6.8 per nm², or 1 for each (1×1) cell of the unreconstructed face", "note": "Bonds cut: 3 Si–Si. It had 1 of its 1 ligand already.", "r²SCAN+rVV10": 6.08, "RPBE": 5.13, "rev-vdW-DF2": 5.54, "HSE06": 5.99}], "agreement": {"margin": 0.03, "all methods": {"on_each_member's_sign": {"agree": 4, "disagree": 0}, "on_each_pair's_order": {"agree": 3, "disagree": 0, "too_close_to_tell": 3}}, "RPBE against r²SCAN+rVV10": {"on_each_member's_sign": {"agree": 4, "disagree": 0}, "on_each_pair's_order": {"agree": 4, "disagree": 0, "too_close_to_tell": 2}, "mean_difference": -0.893, "mean_absolute_difference_as_percent_of_the_mean_size": 15.2, "mean_absolute_difference_in_changes_between_members_as_percent_of_their_mean_size": 45.1}, "rev-vdW-DF2 against r²SCAN+rVV10": {"on_each_member's_sign": {"agree": 4, "disagree": 0}, "on_each_pair's_order": {"agree": 5, "disagree": 0, "too_close_to_tell": 1}, "mean_difference": -0.528, "mean_absolute_difference_as_percent_of_the_mean_size": 9.0, "mean_absolute_difference_in_changes_between_members_as_percent_of_their_mean_size": 25.7}, "HSE06 against r²SCAN+rVV10": {"on_each_member's_sign": {"agree": 4, "disagree": 0}, "on_each_pair's_order": {"agree": 4, "disagree": 0, "too_close_to_tell": 2}, "mean_difference": -0.1, "mean_absolute_difference_as_percent_of_the_mean_size": 1.7, "mean_absolute_difference_in_changes_between_members_as_percent_of_their_mean_size": 33.6}}}, {"quantity": "the energy to take off SiF₂(g), in eV", "methods_and_checks": ["r²SCAN+rVV10. Each value is one local removal from the lowest structure that a search found, with ligands from within 5 Å. What stays behind was only relaxed, so a value is an upper bound, and can jump by several eV between members with the atom that was within reach and how well its hole heals. All the methods share those structures, so their agreement doesn't make such a jump a trend in etching. None has been checked against a measurement. RPBE, rev-vdW-DF2 and HSE06 are single points on the r²SCAN+rVV10 structures and lattice, and of those only rev-vdW-DF2 has dispersion. The cell keeps the untreated lattice, so a modified layer can be strained. Energies have no zero-point, thermal or spin–orbit terms, and none is a barrier."], "members": [{"member": "1.7 per nm², or 1/4 for each (1×1) cell of the unreconstructed face", "note": "Bonds cut: 3 Si–Si and 1 Si–F. It had 1 of its 2 ligands, and took 1 from other atoms.", "r²SCAN+rVV10": 4.8, "RPBE": 3.82, "rev-vdW-DF2": 4.1, "HSE06": 4.72}, {"member": "3.4 per nm², or 1/2 for each (1×1) cell of the unreconstructed face", "note": "Bonds cut: 3 Si–Si and 1 Si–F. It had 1 of its 2 ligands, and took 1 from other atoms.", "r²SCAN+rVV10": 4.81, "RPBE": 3.75, "rev-vdW-DF2": 4.08, "HSE06": 4.66}, {"member": "5.1 per nm², or 3/4 for each (1×1) cell of the unreconstructed face", "note": "Bonds cut: 3 Si–Si and 1 Si–F. It had 1 of its 2 ligands, and took 1 from other atoms.", "r²SCAN+rVV10": 4.79, "RPBE": 3.66, "rev-vdW-DF2": 4.03, "HSE06": 4.6}, {"member": "6.8 per nm², or 1 for each (1×1) cell of the unreconstructed face", "note": "Bonds cut: 3 Si–Si and 1 Si–F. It had 1 of its 2 ligands, and took 1 from other atoms.", "r²SCAN+rVV10": 4.92, "RPBE": 3.71, "rev-vdW-DF2": 4.12, "HSE06": 4.66}, {"member": "8.5 per nm², or 5/4 for each (1×1) cell of the unreconstructed face", "note": "Bonds cut: 2 Si–Si. It had 2 of its 2 ligands already.", "r²SCAN+rVV10": 3.31, "RPBE": 1.95, "rev-vdW-DF2": 2.64, "HSE06": 2.91}, {"member": "10.2 per nm², or 3/2 for each (1×1) cell of the unreconstructed face", "note": "Bonds cut: 2 Si–Si. It had 2 of its 2 ligands already.", "r²SCAN+rVV10": 3.21, "RPBE": 1.79, "rev-vdW-DF2": 2.52, "HSE06": 2.77}, {"member": "13.5 per nm², or 2 for each (1×1) cell of the unreconstructed face", "note": "Bonds cut: 1 Si–Si and 1 Si–F. It had 2 of its 2 ligands already.", "r²SCAN+rVV10": 2.26, "RPBE": 1.53, "rev-vdW-DF2": 1.81, "HSE06": 1.95}, {"member": "16.9 per nm², or 5/2 for each (1×1) cell of the unreconstructed face", "note": "Bonds cut: 1 Si–Si and 1 Si–F. It had 2 of its 2 ligands already.", "r²SCAN+rVV10": 2.16, "RPBE": 0.47, "rev-vdW-DF2": 1.55, "HSE06": 1.4}], "agreement": {"margin": 0.03, "all methods": {"on_each_member's_sign": {"agree": 8, "disagree": 0}, "on_each_pair's_order": {"agree": 23, "disagree": 2, "too_close_to_tell": 3}}, "RPBE against r²SCAN+rVV10": {"on_each_member's_sign": {"agree": 8, "disagree": 0}, "on_each_pair's_order": {"agree": 23, "disagree": 2, "too_close_to_tell": 3}, "mean_difference": -1.2, "mean_absolute_difference_as_percent_of_the_mean_size": 31.7, "mean_absolute_difference_in_changes_between_members_as_percent_of_their_mean_size": 25.8}, "rev-vdW-DF2 against r²SCAN+rVV10": {"on_each_member's_sign": {"agree": 8, "disagree": 0}, "on_each_pair's_order": {"agree": 24, "disagree": 0, "too_close_to_tell": 4}, "mean_difference": -0.676, "mean_absolute_difference_as_percent_of_the_mean_size": 17.9, "mean_absolute_difference_in_changes_between_members_as_percent_of_their_mean_size": 8.8}, "HSE06 against r²SCAN+rVV10": {"on_each_member's_sign": {"agree": 8, "disagree": 0}, "on_each_pair's_order": {"agree": 23, "disagree": 1, "too_close_to_tell": 4}, "mean_difference": -0.324, "mean_absolute_difference_as_percent_of_the_mean_size": 8.6, "mean_absolute_difference_in_changes_between_members_as_percent_of_their_mean_size": 18.0}}}, {"quantity": "the energy to take off SiF₄(g), in eV", "methods_and_checks": ["r²SCAN+rVV10. Each value is one local removal from the lowest structure that a search found, with ligands from within 5 Å. What stays behind was only relaxed, so a value is an upper bound, and can jump by several eV between members with the atom that was within reach and how well its hole heals. All the methods share those structures, so their agreement doesn't make such a jump a trend in etching. None has been checked against a measurement. RPBE, rev-vdW-DF2 and HSE06 are single points on the r²SCAN+rVV10 structures and lattice, and of those only rev-vdW-DF2 has dispersion. The cell keeps the untreated lattice, so a modified layer can be strained. Energies have no zero-point, thermal or spin–orbit terms, and none is a barrier."], "members": [{"member": "3.4 per nm², or 1/2 for each (1×1) cell of the unreconstructed face", "note": "Bonds cut: 3 Si–Si and 3 Si–F. It had 1 of its 4 ligands, and took 3 from other atoms.", "r²SCAN+rVV10": 4.25, "RPBE": 3.47, "rev-vdW-DF2": 3.83, "HSE06": 4.26}, {"member": "5.1 per nm², or 3/4 for each (1×1) cell of the unreconstructed face", "note": "Bonds cut: 3 Si–Si and 3 Si–F. It had 1 of its 4 ligands, and took 3 from other atoms.", "r²SCAN+rVV10": 4.21, "RPBE": 3.4, "rev-vdW-DF2": 3.78, "HSE06": 4.18}, {"member": "6.8 per nm², or 1 for each (1×1) cell of the unreconstructed face", "note": "Bonds cut: 3 Si–F and 3 Si–Si. It had 1 of its 4 ligands, and took 3 from other atoms.", "r²SCAN+rVV10": 4.25, "RPBE": 3.32, "rev-vdW-DF2": 3.76, "HSE06": 4.15}, {"member": "8.5 per nm², or 5/4 for each (1×1) cell of the unreconstructed face", "note": "Bonds cut: 2 Si–Si and 2 Si–F. It had 2 of its 4 ligands, and took 2 from other atoms. With the rest in its lowest known form it would be 3.15 eV in r²SCAN+rVV10.", "r²SCAN+rVV10": 3.4, "RPBE": 2.33, "rev-vdW-DF2": 3.15, "HSE06": 3.14}, {"member": "10.2 per nm², or 3/2 for each (1×1) cell of the unreconstructed face", "note": "Bonds cut: 2 Si–Si and 2 Si–F. It had 2 of its 4 ligands, and took 2 from other atoms. With the rest in its lowest known form it would be 1.61 eV in r²SCAN+rVV10. Its own record lists a doubt.", "r²SCAN+rVV10": 3.2, "RPBE": 1.65, "rev-vdW-DF2": 2.65, "HSE06": 2.75}, {"member": "13.5 per nm², or 2 for each (1×1) cell of the unreconstructed face", "note": "Bonds cut: 1 Si–Si and 1 Si–F. It had 3 of its 4 ligands, and took 1 from other atoms. With the rest in its lowest known form it would be 1.27 eV in r²SCAN+rVV10.", "r²SCAN+rVV10": 1.51, "RPBE": 0.89, "rev-vdW-DF2": 1.28, "HSE06": 1.23}, {"member": "16.9 per nm², or 5/2 for each (1×1) cell of the unreconstructed face", "note": "Bonds cut: 1 Si–Si and 1 Si–F. It had 3 of its 4 ligands, and took 1 from other atoms.", "r²SCAN+rVV10": 1.78, "RPBE": 0.07, "rev-vdW-DF2": 1.3, "HSE06": 1.0}], "agreement": {"margin": 0.03, "all methods": {"on_each_member's_sign": {"agree": 7, "disagree": 0}, "on_each_pair's_order": {"agree": 18, "disagree": 2, "too_close_to_tell": 1}}, "RPBE against r²SCAN+rVV10": {"on_each_member's_sign": {"agree": 7, "disagree": 0}, "on_each_pair's_order": {"agree": 18, "disagree": 2, "too_close_to_tell": 1}, "mean_difference": -1.07, "mean_absolute_difference_as_percent_of_the_mean_size": 33.1, "mean_absolute_difference_in_changes_between_members_as_percent_of_their_mean_size": 35.8}, "rev-vdW-DF2 against r²SCAN+rVV10": {"on_each_member's_sign": {"agree": 7, "disagree": 0}, "on_each_pair's_order": {"agree": 18, "disagree": 0, "too_close_to_tell": 3}, "mean_difference": -0.407, "mean_absolute_difference_as_percent_of_the_mean_size": 12.6, "mean_absolute_difference_in_changes_between_members_as_percent_of_their_mean_size": 10.6}, "HSE06 against r²SCAN+rVV10": {"on_each_member's_sign": {"agree": 7, "disagree": 0}, "on_each_pair's_order": {"agree": 18, "disagree": 1, "too_close_to_tell": 2}, "mean_difference": -0.27, "mean_absolute_difference_as_percent_of_the_mean_size": 8.5, "mean_absolute_difference_in_changes_between_members_as_percent_of_their_mean_size": 23.9}}}, {"quantity": "the energy to take off SiF₃(g), in eV", "methods_and_checks": ["r²SCAN+rVV10. Each value is one local removal from the lowest structure that a search found, with ligands from within 5 Å. What stays behind was only relaxed, so a value is an upper bound, and can jump by several eV between members with the atom that was within reach and how well its hole heals. All the methods share those structures, so their agreement doesn't make such a jump a trend in etching. None has been checked against a measurement. RPBE, rev-vdW-DF2 and HSE06 are single points on the r²SCAN+rVV10 structures and lattice, and of those only rev-vdW-DF2 has dispersion. The cell keeps the untreated lattice, so a modified layer can be strained. Energies have no zero-point, thermal or spin–orbit terms, and none is a barrier."], "members": [{"member": "13.5 per nm², or 2 for each (1×1) cell of the unreconstructed face", "note": "Bonds cut: 1 Si–Si. It had 3 of its 3 ligands already.", "r²SCAN+rVV10": 2.86, "RPBE": 2.32, "rev-vdW-DF2": 2.68, "HSE06": 2.71}, {"member": "16.9 per nm², or 5/2 for each (1×1) cell of the unreconstructed face", "note": "Bonds cut: 1 Si–Si. It had 3 of its 3 ligands already.", "r²SCAN+rVV10": 2.95, "RPBE": 1.34, "rev-vdW-DF2": 2.66, "HSE06": 2.26}], "agreement": {"margin": 0.03, "all methods": {"on_each_member's_sign": {"agree": 2, "disagree": 0}, "on_each_pair's_order": {"agree": 0, "disagree": 1}}, "RPBE against r²SCAN+rVV10": {"on_each_member's_sign": {"agree": 2, "disagree": 0}, "on_each_pair's_order": {"agree": 0, "disagree": 1}, "mean_difference": -1.08, "mean_absolute_difference_as_percent_of_the_mean_size": 37.0, "mean_absolute_difference_in_changes_between_members_as_percent_of_their_mean_size": 1188.9}, "rev-vdW-DF2 against r²SCAN+rVV10": {"on_each_member's_sign": {"agree": 2, "disagree": 0}, "on_each_pair's_order": {"agree": 0, "disagree": 0, "too_close_to_tell": 1}, "mean_difference": -0.235, "mean_absolute_difference_as_percent_of_the_mean_size": 8.1, "mean_absolute_difference_in_changes_between_members_as_percent_of_their_mean_size": 122.2}, "HSE06 against r²SCAN+rVV10": {"on_each_member's_sign": {"agree": 2, "disagree": 0}, "on_each_pair's_order": {"agree": 0, "disagree": 1}, "mean_difference": -0.42, "mean_absolute_difference_as_percent_of_the_mean_size": 14.5, "mean_absolute_difference_in_changes_between_members_as_percent_of_their_mean_size": 600.0}}}]}